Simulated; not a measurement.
{"formula": "Ni", "space_group": "Fm-3m", "property": "the elastic constants, and the bulk, shear and Young's moduli", "method": {"name": "small strains, starting from the crystal as relaxed in MS2", "program": "VASP 6.6.1", "run_in": "MS2", "as_run": ["VASP strained the relaxed crystal, in MS2."], "in_general": "The cell is strained slightly along each independent direction, its atoms are relaxed, and the elastic constants are read from the stresses, in the ground state's own method and magnetic order. The moduli are Hill's means for a dense polycrystal at 0 K. They say how a perfect crystal gives at first, and nothing of when it yields or breaks. Our DFT code, VASP or ABINIT gives the forces and stresses, and our own scripts fit the constants to them. Outside our DFT code they also relax the atoms, and they correct VASP's stress for its cutoff."}, "notes": ["VASP strained the relaxed crystal, in MS2."], "caution": "Some of these results are doubtful; see the notes after them.", "structure": {"cell": {"a": 3.471}, "sites": [["Ni", "4a", 0, 0, 0]], "relaxed_in": "MS2", "starting_structure": "a measured one from the Crystallography Open Database"}, "values": {"bulk_modulus_in_GPa": null, "shear_modulus_in_GPa": null, "Young's_modulus_in_GPa": null}, "notes_on_the_results": {"notes": ["Stiffness: no reliable result. A strained cell lies 0.5 meV per atom lower than it would if its stress were linear in the strain, so the stresses give no reliable elastic constants. That can happen where a strain lets an open shell's orbitals or spins settle into another state, or where the crystal is near an instability.", "A linear fit to the stresses all the same gives, in GPa, C₁₁ = 329, C₁₂ = 173, C₄₄ = 143 (atoms relaxed under strains of about 2%). Hill's mean of those gives a bulk modulus of 225 GPa and a shear modulus of 112 GPa. These numbers may be far off, and don't count as results."]}, "run_times": {"this_calculation": ["The learned potential PET-OMat, finite-difference Hessian to precondition DFT's relaxation, 3 runs (1 atom): 1 s each on 4 vCPUs (AMD EPYC), summing to 3 s.", "VASP, MS2 relaxation in a fixed cell for the elastic constants, 3 runs (1 atom, 33×33×33 k-mesh, spin-polarised, 1 step): 1.9 to 16 min each on 16 vCPUs, summing to 32 min.", "Together these used 8.5 vCPU-hours."]}}